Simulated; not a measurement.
{"material": "amorphous SiO₂/largely crystalline HfO₂ with an oxide layer of 75% Sc and 25% Zr", "family": "dipole layers between amorphous silica and largely crystalline hafnia", "design": {"dopant": "Sc", "codopant": "Zr", "share": 25}, "added_cations_1e14_per_cm2": {"Sc": 5.44, "Zr": 1.81}, "method": "Learned potentials made this structure. NEP89 quenched the two films, and PET-MAD relaxed them, and then, with every mass set to 25 u, melted the middle of the stack at 5000 K, held it at 3200 K for 4.5 ps, cooled it to 1400 K in 9 ps and then to 100 K, and relaxed it. r²SCAN at 500 eV (PAW, Γ point, dipole correction) then relaxed it for up to 12 steps, towards 0.12 eV/Å. Atoms tagged 0 stayed where the potentials put them, and those tagged 2 moved as one body. The undoped stacks' and crystalline oxides' values were calculated beforehand in the DFT code, with the same PAW files. A threshold shift is the vacuum step of a blank, which is the same stack with a layer of HfO₂, less this stack's.", "check_against_measurements": "This method missed its check: for six elements, differences between mean shifts were 0.32 V off, where 0.25 was allowed and predicting no change gives 0.44. That supports a large change's direction, and not its size. The other quantities are unchecked. Measured with Sc alone, in other stacks: −0.05 V for a whole film of its oxide, with fixed charge taken out (Adachi et al., ECS Transactions 11(4), 157, 2007). No measured shift was compared for Zr.", "limits": "There is no silicon channel, gate metal or fixed charge, and the layer was put at the interface by hand. The potentials have no explicit long-range electrostatics. PET-MAD's energies favour large dipoles more than r²SCAN's do, so it probably exaggerates differences between layers. The slab's free faces can set its gap. The melt's height is fixed by an assumed volume for each oxide, which the added thickness mostly repeats.", "note": "This is one small glass. Its step scatters from glass to glass by 0.6 to 1.2 V, depending on the layer, so only the mean of many is a prediction. A state's shares are as the DFT code divides it among the atoms, and another division would give other shares.", "zero_of_the_shifts": "The blank only adds HfO₂ to HfO₂, which should shift nothing, yet its vacuum step lies 0.26 ± 0.05 V from that of the stack with no layer, for an unknown cause. So the zero of these shifts is unsure by about that much, and those from the blank were mostly more negative than the measured ones. This layer's mean shift is negative from the blank and positive from the stack with no layer, so the calculation doesn't show which way it moves a threshold.", "threshold_shift_of_all_cells_V": {"mean": -0.124, "standard_error": 0.065, "cells": 127, "mean_from_the_stack_with_no_layer": 0.14}, "r2SCAN": {"vacuum_step_hafnia_less_silica_eV": -1.781, "slab_gap_eV": 3.713, "highest_filled_state_shares": {"Si": 0.05, "O": 0.95, "Hf": 0.0, "Sc": 0.0, "Zr": 0.0}, "lowest_empty_state_shares": {"Si": 0.0, "O": 0.42, "Hf": 0.57, "Sc": 0.01, "Zr": 0.0}, "threshold_shift_V": 0.241, "largest_force_left_eV_per_angstrom": 0.073, "dopants": {"Sc": {"effective_coordination_number": 5.0, "oxygen_bond_angstrom": 2.094, "share_of_its_oxygens_on_Si": 0.33, "share_of_its_oxygens_on_Hf": 0.75}, "Zr": {"effective_coordination_number": 4.38, "oxygen_bond_angstrom": 2.016, "share_of_its_oxygens_on_Si": 0.75, "share_of_its_oxygens_on_Hf": 0.25}}, "Si_O_Si_bridges": 40, "oxygens_on_one_Si": 16, "O_O_bonds": 0}, "structure_from_the_learned_potentials": {"cell_angstrom": [10.5, 10.5, 29.0], "elements": "Si O Si O O O O Si Si Si O Si Si O O O O O Si O O O Si Si O O Si O O Si Si O Si O O O O O Si O O Si O O O O O Si Si O O O O Si Si O O O O O O Si Si O O O O Si O Si O O O Hf Hf O Hf Hf O Hf Hf O O O O O O O O O Hf Hf Hf O O O O O O O Hf Hf Hf Hf O O O O Hf O O O Hf O O Hf O O O O O Hf O O O O O Hf O O O O Hf O Hf Hf Hf Hf O O O O O Hf O O Sc O Zr O Sc Zr O Sc O O O Sc O O O O Sc O Sc", "tags": "111110010000110110011101010101100001001110000101001011000001110010111011222111211211211111222111121211121212111112122212112122121112111112111221111111111111111111111", "positions_angstrom": [[6.348, 7.037, 9.614], [10.278, 0.888, 12.482], [0.859, 3.576, 10.594], [3.523, 3.774, 13.438], [7.613, 1.206, 9.788], [4.228, 0.771, 6.054], [3.615, 0.023, 8.409], [0.573, 6.524, 10.158], [8.544, 1.323, 6.17], [1.654, 8.799, 6.675], [7.317, 7.693, 6.152], [6.32, 3.353, 6.206], [8.134, 7.428, 14.443], [6.951, 6.211, 10.849], [10.498, 6.438, 8.596], [4.128, 9.576, 11.277], [9.697, 7.556, 13.881], [3.289, 8.769, 6.505], [4.272, 9.977, 7.024], [6.336, 8.673, 9.836], [10.117, 2.495, 10.592], [0.038, 7.508, 11.348], [1.027, 1.058, 5.886], [6.3, 2.027, 9.231], [3.034, 5.487, 8.071], [5.338, 0.771, 9.626], [7.544, 6.204, 6.794], [2.157, 6.883, 10.066], [8.376, 9.32, 8.035], [5.958, 0.934, 12.827], [7.05, 5.738, 12.396], [3.107, 3.1, 7.18], [0.102, 6.146, 7.016], [7.594, 2.522, 5.622], [7.888, 10.376, 5.754], [8.14, 4.577, 12.638], [9.104, 5.886, 6.487], [1.35, 9.315, 8.216], [2.39, 2.607, 13.357], [9.699, 10.362, 10.014], [0.292, 5.057, 10.818], [2.081, 4.222, 7.716], [1.308, 1.248, 7.491], [0.946, 4.78, 6.708], [2.177, 1.953, 5.107], [1.676, 3.048, 11.919], [8.712, 1.345, 7.815], [5.539, 9.932, 10.571], [7.343, 9.203, 6.755], [6.665, 4.953, 6.214], [4.739, 1.777, 12.158], [1.139, 9.95, 5.627], [6.548, 10.338, 11.793], [3.405, 5.983, 9.567], [8.544, 0.18, 8.939], [5.803, 9.532, 7.146], [6.145, 2.661, 7.685], [0.892, 7.412, 6.366], [7.179, 6.339, 8.373], [7.212, 7.138, 13.181], [1.509, 3.588, 9.112], [0.086, 0.914, 10.875], [2.012, 0.276, 8.603], [4.918, 3.121, 5.37], [3.553, 4.774, 10.631], [10.025, 1.533, 5.526], [1.567, 0.715, 10.128], [0.546, 7.546, 12.934], [6.103, 3.297, 10.19], [3.613, 2.255, 5.88], [4.772, 6.782, 9.418], [1.532, 6.284, 13.304], [2.102, 9.649, 22.044], [9.108, 7.978, 23.174], [0.369, 5.541, 21.566], [0.346, 6.384, 19.626], [9.107, 2.648, 20.932], [8.868, 2.551, 16.723], [9.118, 4.552, 22.071], [3.91, 5.55, 17.552], [5.621, 7.8, 19.356], [7.359, 6.733, 23.302], [7.376, 3.628, 20.539], [9.133, 9.851, 18.075], [5.606, 1.586, 22.748], [2.201, 1.768, 18.905], [7.303, 9.0, 19.743], [5.622, 6.949, 17.54], [2.334, 7.149, 17.916], [3.83, 1.091, 20.765], [3.849, 0.25, 22.581], [7.35, 0.25, 22.592], [5.606, 7.986, 23.167], [3.926, 9.011, 19.798], [3.854, 3.626, 20.533], [7.897, 8.852, 15.217], [4.096, 1.196, 16.864], [3.861, 9.172, 23.884], [2.152, 9.762, 18.029], [9.109, 1.582, 22.764], [0.373, 0.544, 18.679], [2.097, 8.42, 16.304], [3.889, 0.396, 18.799], [3.869, 5.544, 21.564], [3.938, 6.289, 19.623], [2.108, 1.586, 22.746], [7.349, 6.332, 19.599], [2.097, 7.079, 21.367], [7.378, 5.594, 17.417], [0.342, 1.107, 20.708], [9.02, 1.815, 18.873], [4.039, 7.619, 13.18], [2.114, 2.654, 20.927], [5.619, 4.558, 22.061], [7.26, 3.772, 16.414], [0.348, 0.248, 22.591], [5.599, 7.078, 21.362], [3.858, 6.731, 23.305], [5.584, 9.77, 18.023], [0.354, 9.168, 23.892], [5.607, 1.751, 19.032], [7.324, 0.382, 18.77], [7.348, 9.171, 23.893], [9.365, 4.463, 17.53], [2.118, 4.556, 22.063], [0.359, 6.727, 23.311], [7.403, 1.08, 20.757], [7.374, 5.542, 21.564], [0.356, 1.714, 17.002], [2.454, 0.959, 13.39], [7.199, 1.228, 16.891], [5.608, 9.651, 22.032], [3.436, 9.513, 13.145], [0.363, 9.057, 19.736], [0.357, 5.783, 17.701], [9.064, 8.033, 19.567], [5.614, 2.677, 20.962], [2.105, 7.981, 23.173], [1.564, 2.708, 14.784], [8.982, 7.149, 17.815], [0.361, 3.645, 20.497], [9.112, 7.075, 21.366], [9.102, 9.645, 22.047], [2.146, 8.094, 19.623], [3.982, 3.81, 16.448], [3.331, 6.492, 15.738], [5.618, 2.855, 17.168], [7.903, 6.301, 15.587], [3.426, 5.94, 13.831], [5.552, 5.181, 12.832], [8.775, 2.705, 12.937], [4.848, 3.692, 11.666], [0.577, 9.749, 15.77], [5.256, 10.245, 15.984], [9.392, 2.155, 14.804], [5.66, 4.56, 18.192], [0.46, 7.177, 16.243], [9.468, 8.665, 16.393], [1.91, 4.529, 17.676], [7.072, 1.967, 13.299], [3.592, 9.304, 15.362], [1.463, 8.882, 13.236], [2.291, 2.716, 16.8], [5.243, 0.07, 14.007], [0.522, 0.826, 14.453]]}, "structure_after_r2SCAN": {"cell_angstrom": [10.5, 10.5, 29.0], "elements": "Si O Si O O O O Si Si Si O Si Si O O O O O Si O O O Si Si O O Si O O Si Si O Si O O O O O Si O O Si O O O O O Si Si O O O O Si Si O O O O O O Si Si O O O O Si O Si O O O Hf Hf O Hf Hf O Hf Hf O O O O O O O O O Hf Hf Hf O O O O O O O Hf Hf Hf Hf O O O O Hf O O O Hf O O Hf O O O O O Hf O O O O O Hf O O O O Hf O Hf Hf Hf Hf O O O O O Hf O O Sc O Zr O Sc Zr O Sc O O O Sc O O O O Sc O Sc", "tags": "111110010000110110011101010101100001001110000101001011000001110010111011222111211211211111222111121211121212111112122212112122121112111112111221111111111111111111111", "positions_angstrom": [[6.284, 7.032, 9.548], [10.326, 0.86, 12.417], [0.844, 3.614, 10.551], [3.661, 3.789, 13.238], [7.733, 1.282, 9.838], [4.228, 0.771, 6.054], [3.615, 0.023, 8.409], [0.576, 6.558, 10.139], [8.544, 1.323, 6.17], [1.654, 8.799, 6.675], [7.317, 7.693, 6.152], [6.32, 3.353, 6.206], [8.046, 7.689, 14.174], [6.627, 6.046, 10.779], [10.498, 6.438, 8.596], [4.206, 9.65, 11.123], [9.674, 7.918, 13.788], [3.289, 8.769, 6.505], [4.272, 9.977, 7.024], [6.46, 8.627, 9.856], [10.099, 2.528, 10.6], [0.026, 7.58, 11.294], [1.027, 1.058, 5.886], [6.41, 2.027, 9.183], [3.034, 5.487, 8.071], [5.532, 0.679, 9.406], [7.544, 6.204, 6.794], [2.158, 6.904, 10.055], [8.376, 9.32, 8.035], [5.95, 1.11, 12.561], [7.054, 5.854, 12.335], [3.107, 3.1, 7.18], [0.102, 6.146, 7.016], [7.594, 2.522, 5.622], [7.888, 10.376, 5.754], [8.237, 4.776, 12.491], [9.104, 5.886, 6.487], [1.35, 9.315, 8.216], [2.519, 2.644, 13.163], [9.744, 10.359, 9.962], [0.282, 5.09, 10.796], [2.081, 4.222, 7.716], [1.308, 1.248, 7.491], [0.946, 4.78, 6.708], [2.177, 1.953, 5.107], [1.718, 3.097, 11.807], [8.712, 1.345, 7.815], [5.644, 9.926, 10.462], [7.343, 9.203, 6.755], [6.665, 4.953, 6.214], [4.702, 1.86, 11.836], [1.139, 9.95, 5.627], [6.612, 10.423, 11.682], [3.438, 6.066, 9.527], [8.544, 0.18, 8.939], [5.803, 9.532, 7.146], [6.145, 2.661, 7.685], [0.892, 7.412, 6.366], [7.179, 6.339, 8.373], [7.279, 7.384, 12.817], [1.51, 3.593, 9.098], [0.104, 0.92, 10.832], [2.012, 0.276, 8.603], [4.918, 3.121, 5.37], [3.76, 4.969, 10.678], [10.025, 1.533, 5.526], [1.586, 0.758, 10.111], [0.566, 7.651, 12.862], [6.231, 3.323, 10.097], [3.613, 2.255, 5.88], [4.713, 6.975, 9.211], [1.466, 6.334, 13.206], [2.303, 9.689, 21.639], [9.309, 8.018, 22.769], [0.57, 5.581, 21.161], [0.516, 6.427, 19.236], [9.312, 2.69, 20.537], [9.01, 2.658, 16.413], [9.319, 4.592, 21.666], [4.072, 5.606, 17.191], [5.821, 7.875, 18.975], [7.56, 6.773, 22.897], [7.579, 3.674, 20.141], [9.301, 9.886, 17.719], [5.807, 1.626, 22.343], [2.38, 1.836, 18.495], [7.511, 9.038, 19.406], [5.787, 7.027, 17.167], [2.487, 7.224, 17.533], [4.017, 1.146, 20.363], [4.05, 0.29, 22.176], [7.551, 0.29, 22.188], [5.807, 8.026, 22.763], [4.139, 9.067, 19.423], [4.052, 3.677, 20.125], [7.712, 9.046, 15.032], [4.366, 1.213, 16.512], [4.062, 9.212, 23.479], [2.371, 9.837, 17.673], [9.31, 1.622, 22.359], [0.566, 0.551, 18.259], [2.268, 8.5, 15.94], [4.103, 0.451, 18.385], [4.07, 5.584, 21.159], [4.104, 6.36, 19.234], [2.309, 1.626, 22.341], [7.553, 6.372, 19.189], [2.298, 7.119, 20.962], [7.513, 5.66, 17.055], [0.543, 1.13, 20.294], [9.215, 1.88, 18.49], [4.057, 7.642, 12.86], [2.317, 2.692, 20.525], [5.82, 4.598, 21.656], [7.415, 3.849, 16.056], [0.549, 0.288, 22.186], [5.8, 7.118, 20.957], [4.059, 6.771, 22.9], [5.823, 9.799, 17.706], [0.555, 9.208, 23.488], [5.82, 1.814, 18.659], [7.535, 0.42, 18.408], [7.549, 9.211, 23.488], [9.54, 4.545, 17.147], [2.319, 4.596, 21.658], [0.56, 6.767, 22.906], [7.612, 1.128, 20.367], [7.575, 5.582, 21.159], [0.495, 1.735, 16.578], [2.531, 1.001, 13.261], [7.381, 1.267, 16.524], [5.808, 9.691, 21.627], [3.538, 9.565, 12.988], [0.566, 9.099, 19.33], [0.535, 5.858, 17.312], [9.267, 8.082, 19.171], [5.813, 2.724, 20.564], [2.306, 8.021, 22.768], [1.682, 2.842, 14.565], [9.171, 7.206, 17.411], [0.562, 3.684, 20.105], [9.312, 7.115, 20.961], [9.303, 9.685, 21.642], [2.366, 8.157, 19.241], [4.129, 3.85, 16.129], [3.481, 6.52, 15.404], [5.778, 2.884, 16.783], [7.914, 6.475, 15.228], [3.448, 5.967, 13.52], [5.672, 5.26, 12.992], [8.799, 2.87, 12.65], [5.106, 3.811, 11.616], [0.704, 9.832, 15.579], [5.681, 10.178, 15.641], [9.451, 2.322, 14.48], [5.825, 4.624, 17.816], [0.643, 7.241, 15.852], [9.619, 8.669, 15.982], [2.082, 4.606, 17.358], [6.966, 2.305, 12.906], [3.889, 9.268, 15.108], [1.582, 8.905, 13.195], [2.463, 2.798, 16.511], [5.3, 0.291, 13.79], [0.599, 1.009, 14.35]]}, "run_times": ["melt and quench of 2 cells with the learned potential PET-MAD, 64 runs (165 atoms): 1,986 to 4,777 s each on 4 vCPUs (AMD EPYC, Intel Xeon).", "r²SCAN relaxation, 128 runs (165 atoms): 116 to 967 s each on 16 vCPUs (AMD EPYC, Intel Xeon).", "HSE06 single point, 4 runs (165 atoms): 430 to 681 s each on 16 vCPUs (AMD EPYC)."]}